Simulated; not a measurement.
{"formula": "Mo2IrB2", "space_group": "P4/mbm", "property": "Mössbauer parameters", "of": {"nucleus": "193Ir"}, "method": {"name": "r²SCAN", "program": "dft", "known_error": "These runs use's own PAW data, which differ from the ground state's."}, "notes": ["Spin–orbit coupling is left out, which can move the gradients at and beside Ir. In our tests it moved some heavy elements' by next to nothing, and Bi's in Bi₂Se₃ by over half."], "caution": "The crystal's structure or ground state is in some doubt; see the notes after the results.", "values": {"sites": {"Ir": {"isomer_shift_mm_per_s": 0.9, "quadrupole_splitting_mm_per_s": 0.79, "Vzz_1e21_V_per_m2": 5.09, "asymmetry": 0, "Vzz_axis": "along c"}}}, "structure": {"cell": {"a": 5.517, "c": 3.692}, "sites": [["Mo", "4g", 0.1686, 0.6686, 0], ["Ir", "2b", 0, 0, 0.5], ["B", "4h", 0.384, 0.884, 0.5]], "relaxed_in": "r²SCAN", "starting_structure": "a calculated one from the Alexandria database"}, "ground_state": {"method": "r²SCAN", "program": "dft", "energy_above_hull_meV_per_atom": 57, "magnetic_order": "none"}, "notes_on_the_results": {"notes": ["The parameters are for atoms at rest. Velocities are for the γ ray of 73 keV. The splitting has the sign of eQVzz, for the ground level's tabulated quadrupole moment Q of +751 mb (Stone, IAEA, INDC(NDS)-0833, 2021).", "By Löwdin's projections in the DFT code, Ir's d orbitals hold 7.72 electrons, and dxy + dx²−y² − (dxz + dyz)/2 − dz² is −0.18, with z along the axis of Vzz. These counts move charge from anions to cations, so they compare only between sites with like neighbours, and to about 0.03 electron. A positive imbalance makes Vzz more positive, but uneven p orbitals, which aren't counted, often outweigh it.", "The isomer shift is against Ir metal, from the density at the nucleus by a straight line that is fitted to the measured shifts of 7 sites. So few sites make the known error itself unsure, and five of them are complex ions, which we calculated in salts of our own choice.", "The remaining notes are on the crystal's structure and ground state.", "Another structure of this formula, a measured one (COD 1510720) in space group Pnnm, lies 13 meV per atom below the crystal."]}, "run_times": {"this_property": ["r²SCAN single point with electric field gradients (10 atoms, 3,564 k-points): 71 s on 4 vCPUs (Intel Xeon).", "r²SCAN single point with electric field gradients on a coarser k-mesh as a check (10 atoms, 1,536 k-points): 25 s on 4 vCPUs (Intel Xeon).", "r²SCAN single point (10 atoms, 784 k-points): 27 s on 4 vCPUs (Intel Xeon).", "Together these used 8.2 vCPU-minutes."]}}